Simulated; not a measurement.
{"formula": "Ba4In2Te2Se5", "space_group": "P4/mbm", "property": "dielectric response", "method": {"name": "r²SCAN perturbation theory for the field, and r²SCAN+rVV10 finite displacements for the vibrations, at 0 K", "program": "dft", "known_error": "In our tests against measurements, in r²SCAN, electronic permittivities of main-group and closed-shell compounds were typically 4% too high (65 crystals), and static ones under 20 were 4% off (85, mostly measured at room temperature)."}, "notes": ["The indices and the reflectance, at normal incidence, hold well below the gap and above the vibrations, and the polarisability is by Clausius and Mossotti's relation. A single permittivity is a mean over directions, and the single index and the reflectance follow from the mean electronic permittivity. The principal indices are listed lowest first, and the birefringence is their spread.", "Tensors have x along a and y in the plane of a and b, and a Born tensor is that of the atom at its site's listed position, with a row for each direction of the field. An element's sites are numbered in the structure's order.", "The listed frequencies are harmonic, at Γ and transverse, with each degenerate set given once. Stability away from Γ wasn't calculated.", "The values leave out spin–orbit coupling.", "The remaining notes are on the crystal's structure and ground state.", "The gap in r²SCAN+rVV10 is typically 20 to 30% too narrow, by our tests.", "With spin–orbit coupling a gap in r²SCAN+rVV10 is usually too narrow, so it needn't be nearer the real one than the gap without."], "caution": "The crystal's structure or ground state is in some doubt; see the notes after the results.", "values": {"static_permittivity": 13.5, "electronic_permittivity": 6.29, "ionic_permittivity": 7.22, "refractive_index": 2.51, "principal_refractive_indices": [2.457, 2.457, 2.607], "birefringence": 0.15, "reflectance_below_the_gap": 0.185, "electronic_polarisability_Å3_per_formula_unit": 63.9, "static_permittivity_tensor": [[13.2, 0, 0], [0, 13.2, 0], [0, 0, 14.1]], "electronic_permittivity_tensor": [[6.04, 0, 0], [0, 6.04, 0], [0, 0, 6.8]], "born_charges_e": [{"site": "Ba1", "mean": 2.76, "tensor": [[2.83, 0.12, 0], [-0.12, 2.83, 0], [0, 0, 2.62]]}, {"site": "Ba2", "mean": 2.81, "tensor": [[2.71, -0.1, 0], [-0.1, 2.71, 0], [0, 0, 3.01]]}, {"site": "In", "mean": 2.61, "tensor": [[2.31, -0.41, 0], [-0.41, 2.31, 0], [0, 0, 3.22]]}, {"site": "Te", "mean": -1.82, "tensor": [[-1.85, -0.07, 0], [-0.07, -1.85, 0], [0, 0, -1.77]]}, {"site": "Se1", "mean": -2.75, "tensor": [[-2.61, 0.28, 0], [-0.28, -2.61, 0], [0, 0, -3.02]]}, {"site": "Se2", "mean": -2.5, "tensor": [[-2.35, -0.3, -0.17], [-0.3, -2.35, -0.17], [-0.39, -0.39, -2.78]]}], "infrared_active_frequencies_cm-1": [45, 56, 62, 64, 68, 76, 86, 96, 98, 103, 110, 128, 132, 138, 149, 175, 221, 222], "permittivity_that_each_adds": [0.0, 0.05, 0.36, 0.62, 0.08, 0.04, 0.72, 0.49, 1.61, 0.54, 0.8, 0.76, 0.27, 0.18, 0.01, 0.15, 0.29, 0.25], "other_optical_frequencies_cm-1": [44, 49, 54, 58, 59, 60, 65, 67, 71, 77, 77, 78, 79, 85, 88, 89, 90, 93, 101, 102, 103, 104, 105, 108, 112, 117, 119, 137, 138, 140, 157, 162, 216, 220, 232, 241], "highest_polar_longitudinal_frequency_cm-1": 239}, "structure": {"cell": {"a": 8.605, "c": 11.338}, "sites": [["Ba", "4e", 0, 0, 0.2867], ["Ba", "4g", 0.155, 0.655, 0], ["In", "4f", 0, 0.5, 0.345], ["Te", "4h", 0.1815, 0.6815, 0.5], ["Se", "2a", 0, 0, 0], ["Se", "8k", 0.3408, 0.8408, 0.1977]], "relaxed_in": "r²SCAN+rVV10", "starting_structure": "a calculated one from the Materials Project"}, "ground_state": {"method": "r²SCAN+rVV10", "program": "dft", "energy_above_hull_meV_per_atom": 0, "magnetic_order": "none"}, "notes_on_the_results": {"notes": ["Of the 7.22 that the ions add to the mean permittivity, 1.61 comes from the vibration at 98 cm⁻¹ (kinetic energy 55% Se, 24% Ba and 13% In), 0.80 from that at 110 cm⁻¹ (46% Se, 38% Ba and 11% In) and 0.76 from that at 128 cm⁻¹ (81% Se and 11% Ba). The lowest vibration that adds 0.1 or more is at 62 cm⁻¹ (60% Ba, 16% Te and 16% In), and adds 0.36. The polar vibrations' mean frequency, weighted by what each adds and taken over inverse squares, is 95 cm⁻¹.", "The lowest optical vibration's kinetic energy is 51% Ba, 27% Se and 18% In, and the highest one's 59% Se and 38% In.", "The structure's symmetry forbids piezoelectricity.", "The remaining notes are on the crystal's structure and ground state.", "The ground state's band edges weren't searched for again with spin–orbit coupling, so its gap with that may be too wide."]}, "run_times": {"this_property": ["r²SCAN+rVV10 finite-difference Γ-point phonons with their ground state (26 atoms, 36 k-points): 14 s on one H100 GPU.", "r²SCAN DFPT permittivity and Born charges with their ground state (26 atoms, 36 k-points, further k-points of its own for the field's response): 73 s on 16 vCPUs (Intel Xeon).", "Together these used 19 vCPU-minutes and 14 s of an H100."]}}